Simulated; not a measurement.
{"formula": "Cs2NaAu2", "space_group": "C2/c", "property": "Mössbauer parameters", "of": {"nucleus": "197Au"}, "method": {"name": "r²SCAN", "program": "dft", "known_error": "Those of linear gold(I) were 11 to 38% too small, and those of square-planar gold(III) up to 1.9 mm/s off, most of all where the measured one is near zero."}, "notes": ["Spin–orbit coupling is left out, which can move the gradients at and beside Au. In our tests it moved some heavy elements' by next to nothing, and Bi's in Bi₂Se₃ by over half.", "The line was fitted to shifts from −1.47 to +2.45 mm/s, so one outside that range may be further off."], "values": {"sites": {"Au": {"isomer_shift_mm_per_s": null, "quadrupole_splitting_mm_per_s": -1.88, "Vzz_1e21_V_per_m2": -16.1, "asymmetry": 0.79, "Vzz_axis": "towards a neighbouring Au"}}}, "structure": {"cell": {"a": 12.431, "b": 7.208, "c": 8.739, "beta": 101.81}, "sites": [["Cs", "8f", 0.1466, 0.141, 0.1345], ["Na", "4e", 0, 0.565, 0.25], ["Au", "8f", 0.1477, 0.3417, 0.5121]], "relaxed_in": "r²SCAN", "starting_structure": "a calculated one from the Alexandria database"}, "ground_state": {"method": "r²SCAN", "program": "dft", "energy_above_hull_meV_per_atom": 30, "magnetic_order": "none"}, "notes_on_the_results": {"notes": ["The parameters are for atoms at rest. Velocities are for the γ ray of 77.3 keV. The splitting has the sign of eQVzz, for the ground level's tabulated quadrupole moment Q of +547 mb (Stone, IAEA, INDC(NDS)-0833, 2021).", "At Au the isomer shift comes out as +6.99 mm/s.", "By Löwdin's projections in the DFT code, Au's d orbitals hold 9.82 electrons, and dxy + dx²−y² − (dxz + dyz)/2 − dz² is 0.00, with z along the axis of Vzz. These counts move charge from anions to cations, so they compare only between sites with like neighbours, and to about 0.03 electron. A positive imbalance makes Vzz more positive, but uneven p orbitals, which aren't counted, often outweigh it.", "The isomer shift is against a source in Pt, from the density at the nucleus by a straight line that is fitted to the measured shifts of 12 sites. It misses those by nearly a fifth of their range, so the shift isn't given as a value."]}, "run_times": {"this_property": ["r²SCAN single point with electric field gradients (10 atoms, 1,080 k-points): 3.7 min on 16 vCPUs (Intel Xeon).", "r²SCAN single point with electric field gradients on a coarser k-mesh as a check (10 atoms, 525 k-points): 2.5 min on 4 vCPUs (Intel Xeon).", "r²SCAN single point (10 atoms, 245 k-points): 10 s on 16 vCPUs (AMD EPYC).", "Together these used 72 vCPU-minutes."]}}